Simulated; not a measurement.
{"series": "O going under ε-TaN(10-11)", "what_changes": "the coverage", "about": "These values are gathered from the members' own records, and the series may have further members that aren't given here. A pair of members is compared in the methods that have both. The methods disagree on it if two put it in opposite orders, each by more than any stated margin, and it's otherwise too close to tell if one is within that margin. Signs are counted likewise. A percentage is null where the mean size is within the margin. Agreement between methods doesn't show that they're right.", "quantities": [{"quantity": "the shallow state's energy over that on the face, in eV", "methods_and_checks": ["Plane-wave PAW DFT in VASP 6.6.1, with its usual datasets at 450 eV. rev-vdW-DF2 made the structures, from the proposals of the learned potential PET-MAD. RPBE, BEEF-vdW and r²SCAN+rVV10 are single points on those, with all lengths scaled to each one's own lattice. The face is an ideal one, in a small cell with no other defect, and energies are electronic unless they say otherwise. The shallow zone is the first 2 to 3 Å under the face, and the deep one the next as many. The values are for one atom going under, while any others stay on the face. Our check against measurements, mostly quoted ones, had only lone atoms in pure metals, with no halogen and only two on a lattice site. It added the interstitials' zero-point energies. For the deepest H's energy against the enthalpy of solution in the bulk, in 14 cases (H), rev-vdW-DF2 was off by a mean 0.11 eV (24% of their mean size), and by 21% in the changes between them, which met our mark. The first figure is 42% in RPBE, 52% in BEEF-vdW and 23% in r²SCAN+rVV10. For the face's state against the deepest, beside the enthalpy of segregation, in 15 cases (C, S, Si and H), rev-vdW-DF2 was off by a mean 0.29 eV (23% of their mean size), and by 56% in the changes between them, which missed our mark. The first figure is 25% in RPBE, 25% in BEEF-vdW and 30% in r²SCAN+rVV10. Those on a lattice site were off by 0.70 eV (50%) and 0.75 eV (79%), against measurements that we had marked beforehand as weak. For the barriers against measured ones, most of which are of diffusion in the bulk and were set beside the inner hop's, in 15 cases (C, H, N and O), rev-vdW-DF2 was off by a mean 0.24 eV (18% of their mean size), and by 34% in the changes between them, which missed our mark. The first figure is 17% in RPBE, 19% in BEEF-vdW and 19% in r²SCAN+rVV10."], "members": [{"member": "1.2 on each nm²", "note": "The shallow state isn't the lowest that was found. A structure with one of the film's atoms moved by over 1.5 Å lies 0.85 eV lower, in rev-vdW-DF2 on the structures' mesh, and such structures weren't sought for themselves. The top before the deep state has a minimum on its outer side that lies 0.23 eV under that side's state, so the barrier from there is that much higher.", "rev-vdW-DF2": 2.46, "RPBE": 2.75, "BEEF-vdW": 2.64, "r²SCAN+rVV10": 2.53}, {"member": "4.8 on each nm²", "note": "The shallow state isn't the lowest that was found. A structure with a further guest on another site lies 0.47 eV lower, in rev-vdW-DF2 on the structures' mesh, and such structures weren't sought for themselves.", "rev-vdW-DF2": 1.53, "RPBE": 1.73, "BEEF-vdW": 1.65, "r²SCAN+rVV10": 1.61}, {"member": "9.5 on each nm²", "note": "The layer has rebuilt the face, with one of the film's atoms 1.8 Å off its clean site. The film's sites are counted from that form, and other such forms may be lower. The state on the face isn't the lowest that was found. A structure with one of the film's atoms moved by over 1.5 Å lies 0.88 eV lower, in rev-vdW-DF2 on the structures' mesh, and such structures weren't sought for themselves. The shallow state has a whole plane of the film shifted sideways by 0.6 Å, so its energy may depend on the slab's size. The deep state has a whole plane of the film shifted sideways by 0.7 Å, so its energy may depend on the slab's size. The deep state isn't the lowest that was found. A structure with one of the film's atoms moved by over 1.5 Å lies 0.27 eV lower, in rev-vdW-DF2 on the structures' mesh, and such structures weren't sought for themselves. The top before the deep state has a whole plane of the film shifted sideways by 1.1 Å, so its energy may depend on the slab's size.", "rev-vdW-DF2": -0.07}]}, {"quantity": "the deep state's energy over that on the face, in eV", "methods_and_checks": ["Plane-wave PAW DFT in VASP 6.6.1, with its usual datasets at 450 eV. rev-vdW-DF2 made the structures, from the proposals of the learned potential PET-MAD. RPBE, BEEF-vdW and r²SCAN+rVV10 are single points on those, with all lengths scaled to each one's own lattice. The face is an ideal one, in a small cell with no other defect, and energies are electronic unless they say otherwise. The shallow zone is the first 2 to 3 Å under the face, and the deep one the next as many. The values are for one atom going under, while any others stay on the face. Our check against measurements, mostly quoted ones, had only lone atoms in pure metals, with no halogen and only two on a lattice site. It added the interstitials' zero-point energies. For the deepest H's energy against the enthalpy of solution in the bulk, in 14 cases (H), rev-vdW-DF2 was off by a mean 0.11 eV (24% of their mean size), and by 21% in the changes between them, which met our mark. The first figure is 42% in RPBE, 52% in BEEF-vdW and 23% in r²SCAN+rVV10. For the face's state against the deepest, beside the enthalpy of segregation, in 15 cases (C, S, Si and H), rev-vdW-DF2 was off by a mean 0.29 eV (23% of their mean size), and by 56% in the changes between them, which missed our mark. The first figure is 25% in RPBE, 25% in BEEF-vdW and 30% in r²SCAN+rVV10. Those on a lattice site were off by 0.70 eV (50%) and 0.75 eV (79%), against measurements that we had marked beforehand as weak. For the barriers against measured ones, most of which are of diffusion in the bulk and were set beside the inner hop's, in 15 cases (C, H, N and O), rev-vdW-DF2 was off by a mean 0.24 eV (18% of their mean size), and by 34% in the changes between them, which missed our mark. The first figure is 17% in RPBE, 19% in BEEF-vdW and 19% in r²SCAN+rVV10."], "members": [{"member": "1.2 on each nm²", "note": "The shallow state isn't the lowest that was found. A structure with one of the film's atoms moved by over 1.5 Å lies 0.85 eV lower, in rev-vdW-DF2 on the structures' mesh, and such structures weren't sought for themselves. The top before the deep state has a minimum on its outer side that lies 0.23 eV under that side's state, so the barrier from there is that much higher.", "rev-vdW-DF2": 2.35, "RPBE": 2.66, "BEEF-vdW": 2.53, "r²SCAN+rVV10": 2.37}, {"member": "4.8 on each nm²", "note": "The shallow state isn't the lowest that was found. A structure with a further guest on another site lies 0.47 eV lower, in rev-vdW-DF2 on the structures' mesh, and such structures weren't sought for themselves.", "rev-vdW-DF2": 1.16, "RPBE": 1.35, "BEEF-vdW": 1.25, "r²SCAN+rVV10": 1.21}, {"member": "9.5 on each nm²", "note": "The layer has rebuilt the face, with one of the film's atoms 1.8 Å off its clean site. The film's sites are counted from that form, and other such forms may be lower. The state on the face isn't the lowest that was found. A structure with one of the film's atoms moved by over 1.5 Å lies 0.88 eV lower, in rev-vdW-DF2 on the structures' mesh, and such structures weren't sought for themselves. The shallow state has a whole plane of the film shifted sideways by 0.6 Å, so its energy may depend on the slab's size. The deep state has a whole plane of the film shifted sideways by 0.7 Å, so its energy may depend on the slab's size. The deep state isn't the lowest that was found. A structure with one of the film's atoms moved by over 1.5 Å lies 0.27 eV lower, in rev-vdW-DF2 on the structures' mesh, and such structures weren't sought for themselves. The top before the deep state has a whole plane of the film shifted sideways by 1.1 Å, so its energy may depend on the slab's size."}]}, {"quantity": "the barrier from the face to the shallow state, in eV", "methods_and_checks": ["Plane-wave PAW DFT in VASP 6.6.1, with its usual datasets at 450 eV. rev-vdW-DF2 made the structures, from the proposals of the learned potential PET-MAD. RPBE, BEEF-vdW and r²SCAN+rVV10 are single points on those, with all lengths scaled to each one's own lattice. The face is an ideal one, in a small cell with no other defect, and energies are electronic unless they say otherwise. The shallow zone is the first 2 to 3 Å under the face, and the deep one the next as many. The values are for one atom going under, while any others stay on the face. Our check against measurements, mostly quoted ones, had only lone atoms in pure metals, with no halogen and only two on a lattice site. It added the interstitials' zero-point energies. For the deepest H's energy against the enthalpy of solution in the bulk, in 14 cases (H), rev-vdW-DF2 was off by a mean 0.11 eV (24% of their mean size), and by 21% in the changes between them, which met our mark. The first figure is 42% in RPBE, 52% in BEEF-vdW and 23% in r²SCAN+rVV10. For the face's state against the deepest, beside the enthalpy of segregation, in 15 cases (C, S, Si and H), rev-vdW-DF2 was off by a mean 0.29 eV (23% of their mean size), and by 56% in the changes between them, which missed our mark. The first figure is 25% in RPBE, 25% in BEEF-vdW and 30% in r²SCAN+rVV10. Those on a lattice site were off by 0.70 eV (50%) and 0.75 eV (79%), against measurements that we had marked beforehand as weak. For the barriers against measured ones, most of which are of diffusion in the bulk and were set beside the inner hop's, in 15 cases (C, H, N and O), rev-vdW-DF2 was off by a mean 0.24 eV (18% of their mean size), and by 34% in the changes between them, which missed our mark. The first figure is 17% in RPBE, 19% in BEEF-vdW and 19% in r²SCAN+rVV10."], "members": [{"member": "1.2 on each nm²", "note": "The shallow state isn't the lowest that was found. A structure with one of the film's atoms moved by over 1.5 Å lies 0.85 eV lower, in rev-vdW-DF2 on the structures' mesh, and such structures weren't sought for themselves. The top before the deep state has a minimum on its outer side that lies 0.23 eV under that side's state, so the barrier from there is that much higher.", "rev-vdW-DF2": 2.63, "RPBE": 2.77, "BEEF-vdW": 2.7, "r²SCAN+rVV10": 2.67}, {"member": "4.8 on each nm²", "note": "The shallow state isn't the lowest that was found. A structure with a further guest on another site lies 0.47 eV lower, in rev-vdW-DF2 on the structures' mesh, and such structures weren't sought for themselves.", "rev-vdW-DF2": 3.26, "RPBE": 2.87, "BEEF-vdW": 3.02, "r²SCAN+rVV10": 3.33}], "agreement": {"margin": 0.05, "all methods": {"on_each_member's_sign": {"agree": 2, "disagree": 0}, "on_each_pair's_order": {"agree": 1, "disagree": 0}}, "RPBE against rev-vdW-DF2": {"on_each_member's_sign": {"agree": 2, "disagree": 0}, "on_each_pair's_order": {"agree": 1, "disagree": 0}, "mean_difference": -0.125, "mean_absolute_difference_as_percent_of_the_mean_size": 9.0, "mean_absolute_difference_in_changes_between_members_as_percent_of_their_mean_size": 84.1}, "BEEF-vdW against rev-vdW-DF2": {"on_each_member's_sign": {"agree": 2, "disagree": 0}, "on_each_pair's_order": {"agree": 1, "disagree": 0}, "mean_difference": -0.085, "mean_absolute_difference_as_percent_of_the_mean_size": 5.3, "mean_absolute_difference_in_changes_between_members_as_percent_of_their_mean_size": 49.2}, "r²SCAN+rVV10 against rev-vdW-DF2": {"on_each_member's_sign": {"agree": 2, "disagree": 0}, "on_each_pair's_order": {"agree": 1, "disagree": 0}, "mean_difference": 0.055, "mean_absolute_difference_as_percent_of_the_mean_size": 1.9, "mean_absolute_difference_in_changes_between_members_as_percent_of_their_mean_size": 4.8}}}, {"quantity": "the barrier from the shallow state to the deep state, in eV", "methods_and_checks": ["Plane-wave PAW DFT in VASP 6.6.1, with its usual datasets at 450 eV. rev-vdW-DF2 made the structures, from the proposals of the learned potential PET-MAD. RPBE, BEEF-vdW and r²SCAN+rVV10 are single points on those, with all lengths scaled to each one's own lattice. The face is an ideal one, in a small cell with no other defect, and energies are electronic unless they say otherwise. The shallow zone is the first 2 to 3 Å under the face, and the deep one the next as many. The values are for one atom going under, while any others stay on the face. Our check against measurements, mostly quoted ones, had only lone atoms in pure metals, with no halogen and only two on a lattice site. It added the interstitials' zero-point energies. For the deepest H's energy against the enthalpy of solution in the bulk, in 14 cases (H), rev-vdW-DF2 was off by a mean 0.11 eV (24% of their mean size), and by 21% in the changes between them, which met our mark. The first figure is 42% in RPBE, 52% in BEEF-vdW and 23% in r²SCAN+rVV10. For the face's state against the deepest, beside the enthalpy of segregation, in 15 cases (C, S, Si and H), rev-vdW-DF2 was off by a mean 0.29 eV (23% of their mean size), and by 56% in the changes between them, which missed our mark. The first figure is 25% in RPBE, 25% in BEEF-vdW and 30% in r²SCAN+rVV10. Those on a lattice site were off by 0.70 eV (50%) and 0.75 eV (79%), against measurements that we had marked beforehand as weak. For the barriers against measured ones, most of which are of diffusion in the bulk and were set beside the inner hop's, in 15 cases (C, H, N and O), rev-vdW-DF2 was off by a mean 0.24 eV (18% of their mean size), and by 34% in the changes between them, which missed our mark. The first figure is 17% in RPBE, 19% in BEEF-vdW and 19% in r²SCAN+rVV10."], "members": [{"member": "4.8 on each nm²", "note": "The shallow state isn't the lowest that was found. A structure with a further guest on another site lies 0.47 eV lower, in rev-vdW-DF2 on the structures' mesh, and such structures weren't sought for themselves.", "rev-vdW-DF2": 2.77, "RPBE": 2.6, "BEEF-vdW": 2.59, "r²SCAN+rVV10": 2.87}, {"member": "9.5 on each nm²", "note": "The layer has rebuilt the face, with one of the film's atoms 1.8 Å off its clean site. The film's sites are counted from that form, and other such forms may be lower. The state on the face isn't the lowest that was found. A structure with one of the film's atoms moved by over 1.5 Å lies 0.88 eV lower, in rev-vdW-DF2 on the structures' mesh, and such structures weren't sought for themselves. The shallow state has a whole plane of the film shifted sideways by 0.6 Å, so its energy may depend on the slab's size. The deep state has a whole plane of the film shifted sideways by 0.7 Å, so its energy may depend on the slab's size. The deep state isn't the lowest that was found. A structure with one of the film's atoms moved by over 1.5 Å lies 0.27 eV lower, in rev-vdW-DF2 on the structures' mesh, and such structures weren't sought for themselves. The top before the deep state has a whole plane of the film shifted sideways by 1.1 Å, so its energy may depend on the slab's size.", "rev-vdW-DF2": 2.5, "RPBE": 2.21, "BEEF-vdW": 2.23, "r²SCAN+rVV10": 2.49}], "agreement": {"margin": 0.05, "all methods": {"on_each_member's_sign": {"agree": 2, "disagree": 0}, "on_each_pair's_order": {"agree": 1, "disagree": 0}}, "RPBE against rev-vdW-DF2": {"on_each_member's_sign": {"agree": 2, "disagree": 0}, "on_each_pair's_order": {"agree": 1, "disagree": 0}, "mean_difference": -0.23, "mean_absolute_difference_as_percent_of_the_mean_size": 8.7, "mean_absolute_difference_in_changes_between_members_as_percent_of_their_mean_size": 44.4}, "BEEF-vdW against rev-vdW-DF2": {"on_each_member's_sign": {"agree": 2, "disagree": 0}, "on_each_pair's_order": {"agree": 1, "disagree": 0}, "mean_difference": -0.225, "mean_absolute_difference_as_percent_of_the_mean_size": 8.5, "mean_absolute_difference_in_changes_between_members_as_percent_of_their_mean_size": 33.3}, "r²SCAN+rVV10 against rev-vdW-DF2": {"on_each_member's_sign": {"agree": 2, "disagree": 0}, "on_each_pair's_order": {"agree": 1, "disagree": 0}, "mean_difference": 0.045, "mean_absolute_difference_as_percent_of_the_mean_size": 2.1, "mean_absolute_difference_in_changes_between_members_as_percent_of_their_mean_size": 40.7}}}]}